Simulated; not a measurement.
{"formula": "Ge4Te3S", "space_group": "P2/c", "property": "electronic permittivity and Born charges", "method": {"name": "HSE06 perturbation theory, with the ions held, on the structure from r²SCAN+rVV10", "program": "dft", "known_error": "In our tests of HSE06 on 19 crystals without moments, the electronic permittivity was typically 2% from the measured one, and at worst 35% too low."}, "notes": ["The values leave out spin–orbit coupling."], "caution": "Some of these results are doubtful; see the notes after them.", "structure": {"cell": {"a": 7.114, "b": 8.612, "c": 7.163, "beta": 110.44}, "sites": [["Ge", "4g", 0.2469, 0.1478, 0.4915], ["Ge", "4g", 0.2774, 0.3375, 0.0244], ["Te", "2e", 0, 0.3674, 0.25], ["Te", "2e", 0, 0.8782, 0.25], ["Te", "2f", 0.5, 0.622, 0.25], ["S", "2f", 0.5, 0.1541, 0.25]], "relaxed_in": "r²SCAN+rVV10", "starting_structure": "a calculated one from the Alexandria database"}, "values": {"electronic_permittivity": null, "refractive_index": null, "principal_refractive_indices": null, "birefringence": null, "reflectance_below_the_gap": null, "electronic_polarisability_Å3_per_formula_unit": null, "electronic_permittivity_tensor": null, "born_charges_e": null}, "ground_state": {"method": "r²SCAN+rVV10", "program": "dft", "energy_above_hull_meV_per_atom": 79, "magnetic_order": "none"}, "notes_on_the_results": {"notes": ["The numbers that follow are only as calculated, and are too unsure to count as results. The response to a field didn't converge with the k-points of our usual mesh, and no finer one was run.", "Electronic permittivity ε∞, with the ions held: 24.15 along b, and from 28.20 to 31.96 in the plane of a and c, with a mean of 28.11. Well below the gap and above the vibrations, the mean gives a refractive index of 5.302, and the birefringence is 0.739.", "Born charges in e, as means over directions: Ge1 +5.48 (principal values +2.45, +6.47 and +7.53), Ge2 +6.09 (principal values +2.70, +7.06 and +8.51), Te1 −4.53 (principal values −8.07, −3.46 and −2.06), Te2 −6.53 (principal values −7.74, −6.49 and −5.36), Te3 −7.05 (principal values −8.79, −6.32 and −6.05), S −5.03 (principal values −6.74, −5.41 and −2.94).", "Where the gap without exact exchange is narrow or closed, as it is here, HSE06's electronic permittivity can be far off.", "The structure's stability wasn't tested in HSE06. In r²SCAN+rVV10 a vibration at Γ is imaginary, at 104i cm⁻¹.", "The remaining notes are on the crystal's structure and ground state.", "In r²SCAN+rVV10, a gap as narrow as this crystal's is often half the real one, or less."]}, "run_times": {"this_property": ["HSE06 single point (16 atoms, 3×3×3 k-mesh): 29 s on 16 vCPUs (AMD EPYC).", "HSE06 DFPT permittivity and Born charges with their ground state (16 atoms, 3×3×3 k-mesh): 22 min on 32 vCPUs (AMD EPYC).", "Together these used 12 vCPU-hours."]}}